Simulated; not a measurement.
{"reaction": "SiCl3 → SiCl2 + Cl", "what": "Loss of Cl from silicon trichloride as a radical, in the gas", "about": "Each species is calculated as one uncharged molecule in vacuum, in its lowest form found, whatever its form in a real solid, liquid or vapour. Molecules are chosen to fill series, and some have never been made.", "series": ["Loss of Cl from MCl3 as a radical, in the gas", "Loss of X from SiX3 as a radical, in the gas", "Loss of Cl from SiClₙ as a radical, in the gas"], "method": {"program": "The DFT code, in Gaussian basis sets, with all electrons and scalar relativity (X2C).", "structures": "Shapes, conformers and spins were searched with the learned potential OrbMol-v2. The lowest few of each spin were then relaxed in PBE0-D3(BJ), which also gave the harmonic vibrations. That used x2c-TZVPPall on C and H, and the energies' basis on other atoms.", "energies": "Single points on those structures, each with a search for lower electronic states, in x2c-TZVPPall (quadruple zeta from K on) with added diffuse functions, and with no counterpoise correction. Open shells are unrestricted, and so is a singlet where that lowers it. Each species has the spin that is lowest in ωB97M-V, which is the main method. ωB97M(2) is a double hybrid.", "CCSD(T)": "On restricted Hartree–Fock orbitals, in x2c-TZVPPall, plus MP2's change on going to x2c-QZVPPall with added diffuse functions. Hf to Hg instead have cc-pwCVTZ-PP and cc-pwCVQZ-PP, with core potentials. The valence is correlated, with any shells just under it, and the rest is frozen. It isn't extrapolated to a complete basis.", "thermal_terms": "An ideal gas at 1 bar, of rigid rotors with PBE0-D3(BJ)'s unscaled harmonic vibrations. The entropy of modes under about 100 cm⁻¹ is damped by Grimme's formula. Only one conformer counts, so entropies and free energies of floppy molecules are rough. All the methods share these terms, and the spin–orbit shift.", "charges_and_bond_orders": "Intrinsic charges and spin populations come from the DFT code's own form of intrinsic atomic orbitals, and bond orders are Wiberg–Mayer indices in similar orbitals.", "spin_orbit_coupling": "Only degenerate radicals' first-order lowering is counted, from their PBE0 orbitals, or for a free atom from the DFT code's built-in PBE atom."}, "check_against_measurements": "On 36 measured main-group bond enthalpies (nearly all to H, halogens or alkyls, and none of them to Ga or In), ωB97M-V is off by a mean of 10 kJ/mol (3.1%), and passes the marks that were set beforehand. Its changes between like molecules are 18% off, and 40 of the 40 clear ones have the right sign. The other methods' mean errors are PBE0-D3(BJ) 4.7% on 39, r²SCAN-D4 5.4% on 39, ωB97M(2) 3.3%, CCSD(T) 3.3% on 38. Cases that the two ωB97M functionals were probably fitted to don't count for those.", "check_of_the_search": "Of 139 random reactions that were searched again, with 2.5 times the effort and other random starts, 0 of 263 species and 2 of 32 saddles came out over 4 kJ/mol lower. The largest fall in a barrier was 41 kJ/mol (13%). The reaction enthalpies moved by a mean of 0.1 kJ/mol (0.04%). That leaves out 1 whose repeat hadn't ended.", "products_less_reactants": {"enthalpy_at_298_K_kJ_per_mol": {"ωB97M-V": 265.4, "PBE0-D3(BJ)": 293.0, "r²SCAN-D4": 307.1, "ωB97M(2)": 267.9, "CCSD(T)": 267.5}, "agreement": "The 5 values agree on its sign. They span 42 kJ/mol, or 16% of ωB97M-V's.", "its_parts_kJ_per_mol": {"ωB97M-V electronic energy": 272.2, "spin–orbit shift": -3.7, "PBE0-D3(BJ) zero-point energy": -5.9, "heating to 298 K": 2.7}, "PBE0-D3(BJ)_entropy_at_298_K_J_per_mol_K": 127, "ωB97M-V_Gibbs_energy_at_1_bar_kJ_per_mol": {"298 K": 228, "500 K": 202, "700 K": 176}, "D3(BJ)_dispersion's_part_of_PBE0's_value_kJ_per_mol": 6.4}, "the_broken_bond_in_PBE0-D3(BJ)": {"ligand": "Cl", "distances_Å": {"Si–Cl": 2.043}, "bond_order": 0.97, "relaxed_force_constant_N_per_m": 277, "ligand's_intrinsic_charge_e": -0.28, "ligand's_Bader_charge_e": -0.73, "electronic_energy_to_part_the_unrelaxed_fragments_kJ_per_mol": 306, "their_relaxation_afterwards_kJ_per_mol": {"the rest": -7, "the ligand": 0}}, "ceilings_on_the_rate": {"method": "A rough ceiling, as no path was searched: the equilibrium constant, times the rate at which the two products would rejoin if every collision of hard spheres 5 Å across did so, and at most kT/h. A barrier to rejoining, a change of spin or the need to line up makes the real rate lower, perhaps by powers of ten. It's the forward rate alone, in the high-pressure limit, so a small molecule at a reactor's pressure can be far slower, and a surface far faster. The rates aren't checked against measurements, and an error of 10 kJ/mol changes one 8-fold at 300 °C. The methods share their entropies, whose error can be tenfold too, and isn't in the spread.", "200 °C": {"log10_of_the_rate_per_s": {"ωB97M-V": -12.8, "PBE0-D3(BJ)": -15.8, "r²SCAN-D4": -17.4, "ωB97M(2)": -13.0, "CCSD(T)": -13.0}, "spread_across_methods_in_powers_of_ten": 4.6, "in_ωB97M-V": {"set_by": "the products' parting", "ΔH_kJ_per_mol": 266, "log10_of_the_prefactor_of_exp(−ΔH/RT)_per_s": 16.6}}, "300 °C": {"log10_of_the_rate_per_s": {"ωB97M-V": -7.7, "PBE0-D3(BJ)": -10.2, "r²SCAN-D4": -11.5, "ωB97M(2)": -7.9, "CCSD(T)": -7.9}, "spread_across_methods_in_powers_of_ten": 3.8, "in_ωB97M-V": {"set_by": "the products' parting", "ΔH_kJ_per_mol": 266, "log10_of_the_prefactor_of_exp(−ΔH/RT)_per_s": 16.5}}, "400 °C": {"log10_of_the_rate_per_s": {"ωB97M-V": -4.1, "PBE0-D3(BJ)": -6.3, "r²SCAN-D4": -7.3, "ωB97M(2)": -4.3, "CCSD(T)": -4.3}, "spread_across_methods_in_powers_of_ten": 3.2, "in_ωB97M-V": {"set_by": "the products' parting", "ΔH_kJ_per_mol": 266, "log10_of_the_prefactor_of_exp(−ΔH/RT)_per_s": 16.5}}}, "species": [{"species": "SiCl3", "name": "silicon trichloride", "formula": "Cl3Si", "spin": "doublet", "⟨S²⟩_in_ωB97M-V": 0.752, "starts_relaxed": {"by the learned potential": 16, "by DFT, until clearly higher": 3}, "in_PBE0-D3(BJ)": {"bonds_to_the_centre": [{"ligand": "Cl", "count": 3, "distances_Å": {"Si–Cl": 2.043}, "bond_order": 0.97, "relaxed_force_constant_N_per_m": 277, "ligand's_intrinsic_charge_e": -0.28}], "angles_degrees": {"Cl–Si–Cl": [109]}, "centre's_charge_e": {"intrinsic": 0.83, "Bader": 2.2}, "centre's_intrinsic_spin_population": 0.73, "dipole_moment_D": 0.56, "highest_filled_level_eV": -7.11, "orbital_gap_eV": 3.62, "zero_point_energy_kJ_per_mol": 13.2, "entropy_at_298_K_J_per_mol_K": 320, "strongest_harmonic_infrared_bands_[cm⁻¹,km/mol]": [[162, 2], [237, 5], [470, 19], [586, 336]], "atoms_Å": "Si 0.000 0.000 0.000; Cl 1.492 -1.090 -0.872; Cl 0.584 1.951 0.158; Cl -0.384 -0.747 1.862"}}, {"species": "SiCl2", "name": "silicon dichloride", "formula": "Cl2Si", "spin": "singlet", "spins_tried": ["singlet", "triplet"], "starts_relaxed": {"by the learned potential": 14, "by DFT, until clearly higher": 6}, "in_PBE0-D3(BJ)": {"bonds_to_the_centre": [{"ligand": "Cl", "count": 2, "distances_Å": {"Si–Cl": 2.078}, "bond_order": 1.06, "relaxed_force_constant_N_per_m": 239, "ligand's_intrinsic_charge_e": -0.29}], "angles_degrees": {"Cl–Si–Cl": [101]}, "centre's_charge_e": {"intrinsic": 0.58, "Bader": 1.5}, "dipole_moment_D": 0.9, "highest_filled_level_eV": -7.79, "orbital_gap_eV": 4.89, "zero_point_energy_kJ_per_mol": 7.3, "entropy_at_298_K_J_per_mol_K": 282, "strongest_harmonic_infrared_bands_[cm⁻¹,km/mol]": [[196, 2], [512, 273]], "atoms_Å": "Si 0.000 0.000 0.000; Cl -1.897 -0.780 0.335; Cl 0.814 -1.434 -1.265"}}, {"species": "Cl", "name": "chlorine atom", "formula": "Cl", "smiles": "[Cl]", "spin": "doublet", "⟨S²⟩_in_ωB97M-V": 0.752}], "run_times": ["search over shapes, conformers and spins, with the learned potential OrbMol-v2, 2 runs (3 to 4 atoms): 11 s each on 4 vCPUs (AMD EPYC).", "PBE0-D3(BJ) relaxations and vibrations, in the DFT code, 3 runs (1 to 4 atoms): 5 to 69 s each on 4 vCPUs (AMD EPYC, Intel Xeon).", "single points in four functionals, with PBE0's charges and bond orders, in the DFT code, 3 runs (1 to 4 atoms): 7 to 15 s each on 4 vCPUs (AMD EPYC, Intel Xeon).", "CCSD(T) in a triple-zeta basis, and MP2 in a quadruple-zeta one, in the DFT code (4 atoms): 19 s on 8 vCPUs (AMD EPYC).", "CCSD(T) in a triple-zeta basis, and MP2 in a quadruple-zeta one, in the DFT code, 2 runs (1 to 3 atoms): 4 to 5 s each on 4 vCPUs (AMD EPYC).", "PBE0-D3(BJ) single points of the two unrelaxed fragments, in the DFT code (3 atoms): 8 s on 4 vCPUs (AMD EPYC)."]}